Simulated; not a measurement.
{"formula": "MgPt9Sn2", "space_group": "P4/mmm", "property": "plasma frequency and Fermi velocity", "method": {"name": "r²SCAN", "program": "The DFT code and BoltzTraP2 26.3.1", "known_error": "In our tests on 28 metals, its plasma frequencies missed the measured ones by 13% in the median and were mostly too high, most of all in the magnets Fe and FeSn, at 1.7 and 2.6 times the measured."}, "notes": ["BoltzTraP2 interpolated the bands from 270 irreducible k-points. The sums over the Fermi surface are at 300 K, without spin–orbit coupling. The plasma frequency is Drude's, unscreened. All electrons are taken to have one mean free path λ, which isn't calculated. Correlations that make electrons heavier are left out."], "values": {"plasma_frequency_eV": 3.0, "rms_fermi_velocity_1e5_m_per_s": 3.05, "resistivity_times_mean_free_path_1e-16_ohm_m2": 18.0, "lowest_plasma_frequency_eV": 2.24, "highest_plasma_frequency_eV": 3.31, "resistivity_times_mean_free_path_along_best_axis_1e-16_ohm_m2": 15.2, "resistivity_times_mean_free_path_along_worst_axis_1e-16_ohm_m2": 29.0}, "structure": {"cell": {"a": 3.989, "c": 11.994}, "sites": [["Mg", "1a", 0, 0, 0], ["Pt", "1c", 0.5, 0.5, 0], ["Pt", "2e", 0, 0.5, 0.5], ["Pt", "2h", 0.5, 0.5, 0.3321], ["Pt", "4i", 0, 0.5, 0.1609], ["Sn", "2g", 0, 0, 0.3274]], "relaxed_in": "r²SCAN", "starting_structure": "a calculated one from the Alexandria database"}, "ground_state": {"method": "r²SCAN", "program": "dft", "energy_above_hull_meV_per_atom": 0, "magnetic_order": "none"}, "notes_on_the_results": {"notes": ["The plasma frequency is 3.31 eV in the ab plane and 2.24 along c, with a root mean square of 3.00. On their own k-mesh, these sums have 0.59 states per eV and atom at the Fermi level.", "The resistivity times λ is 15.2 × 10⁻¹⁶ Ω m² in the ab plane and 29.0 along c, with a harmonic mean of 18.0."]}, "run_times": {"this_property": ["r²SCAN single point with band energies (12 atoms, 256 k-points, bands at 50 k-points): 21 s on 4 vCPUs (AMD EPYC).", "r²SCAN single point with band energies, 4 runs (12 atoms, 256 k-points): from 9 s (bands at 126 k-points) to 28 s (bands at 320 k-points) on 16 vCPUs (AMD EPYC), summing to 76 s.", "BoltzTraP2, band interpolation and Boltzmann transport, 3 runs (12 atoms, 9 bands): from 4 s (50 irreducible k-points) to 4 s (270 irreducible k-points) on 4 vCPUs (AMD EPYC), summing to 12 s.", "Together these used 22 vCPU-minutes."]}}